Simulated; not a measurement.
{"formula": "Y2O3", "space_group": "P-3m1", "property": "effective masses", "method": {"name": "r²SCAN without spin–orbit coupling or phonons, as the bare bands' conductivity masses, averaged over each edge's carriers at 300 K", "program": "The DFT code and BoltzTraP2 26.3.1", "known_error": "In our tests against HSE06 with spin–orbit coupling, r²SCAN's mean masses were 8% off for the electrons of 12 semiconductors and 13% off for the holes of nine, which were mostly too light."}, "notes": ["A carrier's mass is the harmonic mean over directions.", "The distance to the next band is the least at one k-point, among the states within 0.1 eV of the edge.", "The remaining notes are on the crystal's structure and ground state.", "The gap in r²SCAN is typically 20 to 30% too narrow, by our tests."], "caution": "The crystal's structure or ground state is in some doubt; see the notes after the results.", "structure": {"cell": {"a": 3.655, "c": 5.847}, "sites": [["Y", "2d", "1/3", "2/3", 0.2492], ["O", "1a", 0, 0, 0], ["O", "2d", "1/3", "2/3", 0.6467]], "relaxed_in": "r²SCAN", "starting_structure": "a calculated one from the Open Quantum Materials Database"}, "values": {"electron_mass_mₑ": 0.85, "electron_masses_by_direction_mₑ": {"in the ab plane": 0.77, "along c": 1.1}, "electron_density_of_states_mass_mₑ": 1.3, "effective_density_of_conduction_states_at_300_K_per_cm3": 3.8e+19, "conduction_bottom_at": "K", "distance_to_the_next_conduction_band_eV": 1.53, "hole_mass_mₑ": 1.2, "hole_masses_by_direction_mₑ": {"in the ab plane": 1.7, "along c": 0.78}, "hole_density_of_states_mass_mₑ": 1.2, "effective_density_of_valence_states_at_300_K_per_cm3": 3.3e+19, "valence_top_at": "Γ", "distance_to_the_next_valence_band_eV": 0.42}, "ground_state": {"method": "r²SCAN", "program": "dft", "energy_above_hull_meV_per_atom": 55, "magnetic_order": "none"}, "notes_on_the_results": {"notes": ["The remaining notes are on the crystal's structure and ground state.", "The crystal lies 55 meV per atom above another structure of this formula, a measured one (COD 1513300) in space group Ia-3."]}, "run_times": {"this_property": ["r²SCAN single point with band energies, 5 runs (5 atoms, 196 k-points): from 2 s (bands at 126 k-points) to 10 s (bands at 320 k-points) on 4 vCPUs (AMD EPYC), summing to 26 s.", "BoltzTraP2, band interpolation and Boltzmann transport (5 atoms, 3 bands, 462 irreducible k-points): 12 s on 4 vCPUs (AMD EPYC).", "Together these used 2.5 vCPU-minutes."]}}